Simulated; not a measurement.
{"formula": "C10H12ClN3O", "space_group": "P-1", "property": "refractive index and optical absorption", "method": {"name": "r²SCAN+rVV10 by independent particles, moved to HSE06's gap, without excitons, local fields, phonons or spin–orbit coupling", "program": "dft", "known_error": "In our tests on three crystals of molecules or rare-gas atoms the refractive index was 6 to 9% too high, partly because their relaxed cells are denser than the measured ones."}, "notes": ["Local fields, which are strong in a molecule or a molecular ion, would lower the index most along its bonds, and can halve the birefringence, though they hardly changed a carbonate's.", "The onsets rest on HSE06's gap, which is too narrow in such crystals, and leave out excitons, which lower a real edge and so take back much of that error, or reverse it. In our two tests, that gap lay 0.3 and 0.4 eV above the measured edge of absorption.", "Coordinates of k are in the reciprocal axes of the conventional cell.", "The remaining notes are on the crystal's structure and ground state.", "In a crystal of molecules, the gap in r²SCAN+rVV10 was typically 35 to 45% narrower than by G₀W₀ in our tests."], "values": {"refractive_index_at_long_wavelengths": 1.77, "electronic_permittivity": 3.14, "refractive_index_at_589_nm": 1.82, "refractive_index_at_589_nm_by_polarisation": {"at 21° from a": 1.54, "nearly perpendicular to the ac plane": 1.91, "at 39° from c": 1.97}, "birefringence_at_long_wavelengths": 0.374, "birefringence_at_589_nm": 0.425, "abbe_number": 23, "onset_of_direct_absorption_at_1_per_μm_eV": 4.17, "onset_above_band_gap_eV": 0.04, "onset_of_direct_absorption_at_10_per_μm_eV": 4.24, "direct_absorption_at_589_nm_per_μm": 0, "efficiency_of_an_ideal_solar_cell_0.5_μm_thick_by_direct_absorption_percent": 0.0}, "structure": {"cell": {"a": 6.986, "b": 7.813, "c": 10.041, "alpha": 89.04, "beta": 71.56, "gamma": 73.22}, "sites": [["C", "2i", 0.0184, 0.0013, 0.2525], ["C", "2i", 0.0269, 0.1222, 0.6511], ["C", "2i", 0.0701, 0.7996, 0.7373], ["C", "2i", 0.0778, 0.6968, 0.3066], ["C", "2i", 0.166, 0.9434, 0.1181], ["C", "2i", 0.177, 0.1028, 0.0435], ["C", "2i", 0.2218, 0.6395, 0.1713], ["C", "2i", 0.2684, 0.7626, 0.0745], ["C", "2i", 0.3142, 0.2548, 0.8385], ["C", "2i", 0.4701, 0.3579, 0.614], ["H", "2i", 0.0115, 0.3721, 0.0931], ["H", "2i", 0.0355, 0.7339, 0.6559], ["H", "2i", 0.0471, 0.5966, 0.38], ["H", "2i", 0.142, 0.0824, 0.5465], ["H", "2i", 0.241, 0.7566, 0.7194], ["H", "2i", 0.297, 0.4972, 0.1435], ["H", "2i", 0.3321, 0.4115, 0.5798], ["H", "2i", 0.3787, 0.7193, 0.9687], ["H", "2i", 0.398, 0.9782, 0.8567], ["H", "2i", 0.3943, 0.6985, 0.4792], ["H", "2i", 0.4972, 0.4655, 0.6665], ["H", "2i", 0.4846, 0.9153, 0.3303], ["O", "2i", 0.2131, 0.4064, 0.8952], ["N", "2i", 0.0423, 0.2454, 0.1248], ["N", "2i", 0.3039, 0.1007, 0.912], ["N", "2i", 0.4439, 0.2165, 0.706], ["Cl", "2i", 0.3932, 0.2123, 0.308]], "relaxed_in": "r²SCAN+rVV10", "starting_structure": "a measured one from the Crystallography Open Database"}, "ground_state": {"method": "r²SCAN+rVV10", "program": "dft", "energy_above_hull_meV_per_atom": 151, "magnetic_order": "none"}, "notes_on_the_results": {"notes": ["Every transition is moved up by 0.88 eV, which makes the least direct gap 4.17 eV, as in HSE06. The band gap in HSE06 is 4.13 eV, and without phonons nothing is absorbed between the two.", "The transition across r²SCAN+rVV10's least direct gap, at a point near k = (0.33, 0.07, 0.08), is weak: its Kane energy 2|p|²/m is 0.23 eV, as a mean over polarisations. The first transition at that point whose mean Kane energy is 1 eV or more lies 0.87 eV higher. But absorption is strong just above that gap, so the transition across the least direct gap doesn't describe the edge.", "Some polarisation reaches 1 per μm at 4.17 eV, and at 4.57 eV all of them do, a spread of 0.41 eV. The first polarisation lies at 49° from c and the last at 25° from a, 81° apart.", "Up to 11 eV, the mean ε₂, smoothed by 0.1 eV, has 5 peaks, of which the lowest in energy and the most prominent are 4.0 at 5.2 eV, 2.7 at 6.3 eV, 2.1 at 7.1 eV and 2.1 at 9.2 eV."]}, "run_times": {"this_property": ["HSE06 single point with band energies (54 atoms, 12 k-points, bands at 8 k-points): 32 s on 16 vCPUs (AMD EPYC).", "r²SCAN+rVV10 single point with independent-particle optics (54 atoms, 40 k-points, 205 bands, k·p interpolation between the k-points): 46 s on 16 vCPUs (AMD EPYC).", "r²SCAN+rVV10 single point with independent-particle optics (54 atoms, 40 k-points, 1 k-point for the optics, 74 empty bands): 21 s on 16 vCPUs (AMD EPYC).", "Together these used 26 vCPU-minutes."]}}